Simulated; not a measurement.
{"material": "amorphous Ga₂₆Ge₂₅Se₄₉", "family": "infrared chalcogenide glasses", "design": {"base": "Se", "second": "Ga", "second_percent": 26, "third": "Ge", "third_percent": 25, "fourth": null, "fourth_percent": 0}, "nominal_atomic_percent": {"Ga": 26.0, "Ge": 25.0, "Se": 49.0}, "method": "One cell of this glass, which learned potentials quenched from the melt and DFT then relaxed. One cell's values scatter about the glass's. The melts were cooled under a load, which was chosen to bring six trial glasses near their measured densities. So fast a quench leaves more disorder than a real glass has, and the composition may really crystallise or unmix. VASP then calculated the cells in r²SCAN+rVV10 at one k-point, without spin. A cell counts as relaxed if no force is over 0.15 eV/Å. A learned potential proposes how the ions follow a strain or a field, and directions in which it slides are pinned. That can leave one cell's modulus a fifth too high. The moduli are Voigt's averages, an upper bound. Neighbours are counted within 0.4 Å of the sum of their covalent radii but not across four-membered rings, and their means are over the atoms. The mean bond length averages each kind of bond's median. The formation energy is from the elements' crystals and molecules, whose runs had their own cutoff and k-meshes, with no correction. The electrons' responses are plain r²SCAN's. The spectrum is of independent electrons on a finer mesh, with the empty bands raised by HSE06's shift. Tauc's line is fitted where α is 100,000 to 400,000 per cm. The index is at 1550 nm, from that spectrum alone. The index leaves out the defects' absorption, below the Tauc gap or under 0.25 eV in r²SCAN. A nearly gapless cell's index can be a fifth from the others'.", "check_against_measurements": {"summary": "Against measurements on chalcogenide films and glasses, this method's mean error, and its root-mean-square error in a change, were: density 3% low and 4% (32 cases, and 1 with no value); Young's modulus 14% low and 20% (32 cases); index 7% high and 11% (18 cases); dielectric constant κ 4% high and 24% (8 cases, and 2 with no value); Tauc gap 22% low and 29% (27 cases). Over amorphous materials of all sorts, they were 1% high and 2% for 50 bond lengths, and 1% high and 13% for 53 coordination numbers. Between like materials the Tauc gap did no better than predicting no change. There were too few cases to judge dielectric constant κ. No formation energy or thermal conductivity was compared.", "properties": {"density": {"bar": "met", "least_change_taken_as_resolved": "10%"}, "Young's modulus": {"bar": "missed, with an error in a change of 20%, against a bar of 13% and 44% for predicting no change", "least_change_taken_as_resolved": "22%"}, "refractive index": {"bar": "missed, with an error in a change of 11%, against a bar of 3.5% and 22% for predicting no change", "least_change_taken_as_resolved": "13%"}, "mean bond length": {"bar": "missed, with an error in a change of 2.7% among films, against a bar of 2% and 22% for predicting no change", "least_change_taken_as_resolved": "4%"}, "mean coordination number": {"bar": "missed, with an error in a change of 13% (15% among films), against a bar of 10% and 69% for predicting no change", "least_change_taken_as_resolved": "17%"}}, "failed": {"Tauc gap, between like materials": "an error in a change of 29%, against a bar of 9% and 24% for predicting no change"}}, "atoms_in_the_cell": {"Ga": 26, "Ge": 25, "Se": 49}, "density_g_per_cm3": 4.805, "youngs_modulus_gpa": 37.672, "mean_coordination": 3.26, "mean_bond_length_angstrom": 2.481, "formation_energy_ev_per_atom": -0.366, "bulk_modulus_gpa": 27.442, "shear_modulus_gpa": 14.818, "failures": [], "structure_from_the_learned_potential": {"cubic_cell_side_angstrom": 13.68, "positions_angstrom": {"Ga": [[6.472, 12.215, 3.671], [0.722, 3.02, 9.913], [8.027, 1.5, 12.217], [12.597, 5.963, 8.625], [9.336, 3.601, 4.611], [5.051, 13.615, 0.968], [13.15, 2.532, 6.966], [12.993, 12.812, 8.577], [7.805, 9.819, 10.453], [9.686, 0.647, 6.599], [7.67, 4.864, 0.776], [0.483, 9.541, 9.866], [0.039, 6.055, 12.514], [4.217, 5.111, 2.135], [13.419, 8.994, 1.699], [7.235, 7.166, 11.862], [6.815, 3.035, 6.535], [0.412, 11.281, 12.859], [5.235, 7.102, 9.346], [3.459, 1.647, 7.511], [11.227, 5.856, 2.055], [4.288, 13.105, 11.625], [4.439, 3.527, 12.664], [3.358, 7.626, 3.802], [5.668, 9.932, 7.219], [7.431, 11.898, 13.531]], "Ge": [[7.018, 13.443, 8.952], [4.09, 11.456, 8.304], [2.533, 12.329, 10.108], [0.942, 10.684, 3.132], [2.997, 9.957, 4.506], [1.031, 7.091, 0.833], [0.902, 5.341, 2.58], [2.359, 10.861, 6.71], [12.032, 0.641, 3.747], [1.343, 0.377, 0.977], [7.476, 7.17, 5.457], [13.491, 8.186, 5.069], [11.2, 2.172, 5.505], [9.161, 6.727, 9.186], [11.122, 3.515, 12.239], [10.072, 11.024, 2.562], [4.552, 3.929, 9.99], [13.068, 2.171, 1.918], [11.346, 10.846, 5.915], [11.127, 13.606, 13.27], [8.261, 13.553, 4.736], [13.048, 12.163, 4.548], [11.439, 9.028, 7.732], [9.119, 8.293, 7.19], [0.685, 12.655, 6.546]], "Se": [[4.532, 13.53, 3.213], [4.58, 3.688, 6.993], [0.553, 3.724, 12.158], [5.518, 10.243, 4.739], [5.116, 6.047, 4.09], [8.206, 1.832, 8.187], [9.855, 13.602, 2.873], [11.716, 7.994, 3.15], [6.025, 1.07, 10.85], [10.654, 12.435, 7.718], [9.422, 8.109, 11.184], [12.575, 4.277, 3.331], [7.437, 0.556, 0.672], [1.475, 6.311, 4.721], [8.304, 4.98, 6.466], [3.26, 6.028, 10.04], [7.652, 10.716, 1.927], [7.301, 2.191, 4.299], [1.981, 11.608, 1.122], [5.057, 11.525, 13.35], [2.403, 3.572, 2.356], [10.623, 4.834, 9.37], [1.523, 1.235, 6.052], [9.003, 5.276, 2.822], [5.633, 8.886, 10.998], [11.356, 6.02, 13.378], [7.081, 5.592, 9.947], [2.18, 10.214, 11.464], [9.243, 10.566, 4.844], [8.691, 11.669, 11.586], [13.087, 7.418, 10.511], [0.012, 0.014, 12.549], [2.848, 1.929, 9.839], [5.741, 3.496, 1.232], [1.362, 8.947, 7.73], [7.927, 10.278, 8.073], [12.275, 9.968, 13.534], [3.425, 1.131, 13.317], [0.699, 4.47, 7.944], [3.395, 7.312, 1.246], [8.493, 3.876, 12.433], [10.948, 2.204, 0.732], [5.298, 7.565, 7.002], [12.645, 1.51, 9.154], [6.985, 7.102, 0.473], [11.911, 6.857, 6.457], [5.025, 13.476, 7.231], [10.127, 0.963, 11.21], [12.496, 11.203, 10.255]]}}, "structure_relaxed_by_dft": {"cubic_cell_side_angstrom": 13.735, "positions_angstrom": {"Ga": [[6.48, 12.272, 3.696], [0.782, 3.087, 9.941], [8.082, 1.456, 12.249], [12.686, 5.973, 8.671], [9.38, 3.6, 4.617], [5.074, 13.713, 0.968], [13.204, 2.547, 7.002], [13.027, 12.917, 8.639], [7.815, 9.866, 10.455], [9.704, 0.662, 6.657], [7.743, 4.851, 0.692], [0.474, 9.605, 9.925], [0.034, 6.103, 12.549], [4.251, 5.14, 2.076], [13.463, 9.022, 1.726], [7.312, 7.216, 11.861], [6.846, 3.053, 6.512], [0.375, 11.362, 12.938], [5.268, 7.102, 9.374], [3.476, 1.674, 7.508], [11.288, 5.834, 2.04], [4.331, 13.135, 11.659], [4.357, 3.456, 12.63], [3.388, 7.652, 3.789], [5.683, 9.992, 7.271], [7.427, 11.92, 13.596]], "Ge": [[7.008, 13.498, 8.958], [4.093, 11.497, 8.373], [2.514, 12.397, 10.158], [0.913, 10.721, 3.161], [2.963, 9.985, 4.552], [1.032, 7.136, 0.826], [0.913, 5.366, 2.559], [2.358, 10.928, 6.758], [12.054, 0.637, 3.768], [1.418, 0.386, 1.191], [7.507, 7.233, 5.474], [13.516, 8.231, 5.077], [11.239, 2.175, 5.539], [9.239, 6.75, 9.161], [11.185, 3.42, 12.273], [10.093, 11.089, 2.592], [4.609, 3.922, 10.037], [13.062, 2.154, 1.897], [11.396, 10.883, 5.974], [11.113, 13.633, 13.491], [8.267, 13.564, 4.821], [13.084, 12.22, 4.585], [11.512, 9.095, 7.828], [9.172, 8.355, 7.175], [0.662, 12.711, 6.602]], "Se": [[4.552, 13.605, 3.228], [4.608, 3.709, 6.964], [0.747, 3.832, 12.189], [5.503, 10.307, 4.779], [5.19, 6.1, 4.008], [8.195, 1.858, 8.215], [9.854, 13.651, 2.945], [11.743, 7.98, 3.154], [6.056, 1.065, 10.901], [10.699, 12.505, 7.765], [9.473, 8.179, 11.158], [12.661, 4.271, 3.334], [7.485, 0.533, 0.664], [1.485, 6.352, 4.707], [8.342, 4.999, 6.447], [3.312, 6.022, 10.152], [7.654, 10.774, 1.976], [7.362, 2.171, 4.294], [1.972, 11.624, 1.175], [5.044, 11.583, 13.438], [2.431, 3.602, 2.305], [10.716, 4.863, 9.459], [1.502, 1.247, 6.064], [9.048, 5.242, 2.78], [5.65, 8.909, 11.018], [11.412, 5.951, 13.413], [7.16, 5.625, 9.953], [2.165, 10.257, 11.537], [9.298, 10.571, 4.881], [8.674, 11.72, 11.629], [13.126, 7.471, 10.561], [13.697, 0.063, 12.835], [2.891, 1.949, 9.845], [5.759, 3.533, 1.079], [1.31, 9.001, 7.759], [7.959, 10.326, 8.072], [12.313, 10.002, 13.616], [3.396, 1.104, 13.356], [0.731, 4.496, 7.926], [3.409, 7.372, 1.218], [8.602, 3.84, 12.418], [10.895, 2.241, 0.793], [5.323, 7.611, 7.027], [12.711, 1.576, 9.209], [7.086, 7.109, 0.424], [11.954, 6.915, 6.539], [5.014, 13.529, 7.243], [10.216, 0.865, 11.333], [12.591, 11.325, 10.369]]}}, "run_times": ["melt and quench on a learned NEP in LAMMPS, and an anneal on PET-MAD-S 1.6, 6 runs (100 atoms): 1,034 to 1,424 s each on 4 vCPUs (AMD EPYC).", "r²SCAN+rVV10 relaxation in VASP, 6 runs (100 atoms): 292 to 895 s each on 16 vCPUs (AMD EPYC, Intel Xeon).", "r²SCAN response to a field in VASP, 4 runs (100 atoms): 1,167 to 1,825 s each on 16 vCPUs (AMD EPYC, Intel Xeon).", "r²SCAN+rVV10 force constants in VASP, 4 runs (100 atoms): 528 to 638 s each on 16 vCPUs (AMD EPYC).", "r²SCAN+rVV10 elastic constants in VASP, 6 runs (100 atoms): 518 to 795 s each on 16 vCPUs (AMD EPYC, Intel Xeon).", "HSE06 levels in VASP, 4 runs (100 atoms): 148 to 230 s each on 16 vCPUs (AMD EPYC).", "r²SCAN optical spectrum in VASP, 4 runs (100 atoms): 319 to 566 s each on 16 vCPUs (AMD EPYC)."]}